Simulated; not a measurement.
{"formula": "LiCaPt2Si2", "space_group": "P-3m1", "property": "relaxed structure and formation energy", "method": {"name": "r²SCAN", "program": "our DFT code", "known_error": "On alloys and other crystals with few anions or none in our tests, it missed measured formation enthalpies by 0.05 eV per atom and volumes by 1.5% on average. Its competing phases and elements may have used any of our builds. Put on one zero, their energies agreed within 0.13 meV per atom in nine of ten, but about one magnetic run in fifty ended in another state."}, "notes": ["A learned potential took the relaxation's first steps, and DFT finished it. No distortion of lower symmetry was looked for, except any that an order of spins or orbitals brings, so the crystal may be unstable against one.", "The values with spin–orbit coupling rest on a further run, with no atom moved. All the others leave it out. In our tests on six compounds, our DFT code and VASP differed by 0.01 eV per atom on average in the coupling's effect on the formation energy.", "The hull is built from a list of measured and predicted phases of these elements, in the same method. Most of those were relaxed by a learned potential and then loosely by DFT, which in a few left the potential's cell as it was.", "In our tests the cohesive energies of 22 transition metals missed by 0.4 eV per atom on average, and a compound carries its elements' errors in proportion.", "The states at the Fermi level are averaged over about 0.1 eV.", "The formation energy is relative to bcc Li, fcc Ca, fcc Pt and diamond Si.", "Our list of phases has no other structure of this formula, so none was compared."], "structure": {"cell": {"a": 4.167, "c": 6.883}, "sites": [["Li", "1a", 0, 0, 0], ["Ca", "1b", 0, 0, 0.5], ["Pt", "2d", "1/3", "2/3", 0.1856], ["Si", "2d", "1/3", "2/3", 0.8152]], "relaxed_in": "r²SCAN", "before_relaxation": {"source": "a calculated one from the Alexandria database", "space_group": "P-3m1", "cell": {"a": 4.207, "c": 6.82}, "sites": [["Li", "1a", 0, 0, 0], ["Ca", "1b", 0, 0, 0.5], ["Pt", "2d", "1/3", "2/3", 0.188], ["Si", "2d", "1/3", "2/3", 0.8141]]}}, "values": {"formation_energy_eV_per_atom": -0.933, "energy_above_hull_meV_per_atom": 3, "cohesive_energy_eV_per_atom": 4.99, "band_gap_eV": 0.0, "states_at_fermi_level_per_eV_per_atom": 0.35, "unenhanced_sommerfeld_coefficient_mJ_per_K2_per_mol_of_atoms": 0.83, "density_g_per_cm3": 7.91, "volume_Å3_per_atom": 17.25, "magnetic_order": "none", "formation_energy_with_spin_orbit_eV_per_atom": -0.919, "band_gap_with_spin_orbit_eV": 0.0, "states_at_fermi_level_with_spin_orbit_per_eV_per_atom": 0.37, "dimensions_of_bonding": 3, "is_polar": false, "nearest_neighbours_Å": {"Pt–Si": 2.41, "Li–Si": 2.72, "Ca–Pt": 3.24}, "neighbours": {"Li": "6 Si at 2.72 Å, 6 Pt at 2.72 Å and 2 Ca at 3.44 Å", "Ca": "6 Pt at 3.24 Å, 6 Si at 3.24 Å and 2 Li at 3.44 Å", "Pt": "4 Si (3 at 2.41 and 1 at 2.55 Å), 3 Li at 2.72 Å and 3 Ca at 3.24 Å", "Si": "4 Pt (3 at 2.41 and 1 at 2.55 Å), 3 Li at 2.72 Å and 3 Ca at 3.24 Å"}, "shortest_distances_of_other_pairs_Å": {"Si–Si": 3.5, "Pt–Pt": 3.51}, "lowest_mixture_of_other_formulas": [{"formula": "CaPtSi", "space_group": "P2_13", "share_of_atoms": 0.5, "formation_energy_eV_per_atom": -1.071, "structure_is_from": "the Materials Project"}, {"formula": "LiPtSi", "space_group": "Pnma", "share_of_atoms": 0.5, "formation_energy_eV_per_atom": -0.801, "structure_is_from": "OQMD"}], "energy_above_that_mixture_meV_per_atom": 3}, "notes_on_the_results": {"notes": ["The relaxed crystal is itself among the listed phases, one from Alexandria.", "No lower state came from starting with parallel spins."]}, "run_times": {"relaxation_and_ground_state": ["The learned potential PET-MAD, first guess at the structure, which DFT may not use (6 atoms): 16 s on 4 vCPUs (AMD EPYC).", "Our DFT code, r²SCAN single point, 5 runs (6 atoms): from 3 s (375 k-points, light settings) to 5 s (972 k-points) on 4 vCPUs (AMD EPYC), summing to 22 s.", "Our DFT code, r²SCAN relaxation (6 atoms, 450 k-points, 6 steps): 7 s on 4 vCPUs (AMD EPYC).", "Our DFT code, r²SCAN relaxation (6 atoms, 972 k-points, 5 steps): 14 s on 16 vCPUs (Intel Xeon).", "Our DFT code, r²SCAN single point with band energies (6 atoms, 450 k-points, bands at 258 k-points): 8 s on 4 vCPUs (AMD EPYC).", "Our DFT code, r²SCAN single point with density of states (6 atoms, 240 k-points, 1,920-point k-mesh for the density of states): 5 s on 4 vCPUs (AMD EPYC).", "Our DFT code, r²SCAN+SOC single point with density of states (6 atoms, 240 k-points, 1,920-point k-mesh for the density of states): 26 s on 16 vCPUs (Intel Xeon).", "Together these used 15 vCPU-minutes."]}}